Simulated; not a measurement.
{"formula": "CaIrZnGe2", "space_group": "I-4m2", "property": "electric field gradients and quadrupole couplings", "method": {"name": "r²SCAN", "program": "dft", "known_error": "These runs use's own PAW data, which differ from the ground state's."}, "notes": ["The gradients are for atoms at rest. Vzz is the tensor's principal value of largest size. A coupling is the size of eQVzz/h, for the isotope's tabulated quadrupole moment Q (Stone, IAEA, INDC(NDS)-0833, 2021).", "Spin–orbit coupling is left out, which can move the gradients at and beside Ir. In our tests it moved some heavy elements' by next to nothing, and Bi's in Bi₂Se₃ by over half."], "caution": "Some of these results are doubtful; see the notes after them.", "values": {"sites": {"Ca": {"Vzz_1e21_V_per_m2": -0.65, "asymmetry": 0.0, "isotope": "43Ca", "quadrupole_coupling_size_MHz": 0.637, "highest_NQR_line_MHz": 0.136}, "Ir": {"Vzz_1e21_V_per_m2": -7.49, "asymmetry": 0.0, "Vzz_axis": "along c", "isotope": "191Ir", "quadrupole_coupling_size_MHz": 148, "highest_NQR_line_MHz": 73.9}, "Zn": {"Vzz_1e21_V_per_m2": 1.39, "asymmetry": 0.0, "isotope": "67Zn", "quadrupole_coupling_size_MHz": 4.11, "highest_NQR_line_MHz": 1.23}, "Ge": {"Vzz_1e21_V_per_m2": -5.32, "asymmetry": 0.65, "isotope": "73Ge", "quadrupole_coupling_size_MHz": 25.2, "highest_NQR_line_MHz": 4.06}}}, "structure": {"cell": {"a": 4.11, "c": 10.756}, "sites": [["Ca", "2a", 0, 0, 0], ["Ir", "2c", 0, 0.5, 0.25], ["Zn", "2d", 0, 0.5, 0.75], ["Ge", "4e", 0, 0, 0.3816]], "relaxed_in": "r²SCAN", "starting_structure": "a calculated one from the Alexandria database"}, "ground_state": {"method": "r²SCAN", "program": "dft", "energy_above_hull_meV_per_atom": 90, "magnetic_order": "none"}, "notes_on_the_results": {"notes": ["By Löwdin's projections in the DFT code, Ir's d orbitals hold 8.24 electrons, and dxy + dx²−y² − (dxz + dyz)/2 − dz² is +0.07, with z along the axis of Vzz. These counts move charge from anions to cations, so they compare only between sites with like neighbours, and to about 0.03 electron. A positive imbalance makes Vzz more positive, but uneven p orbitals, which aren't counted, often outweigh it.", "The gradient at Ir is less sure than the known error says.", "At Ca, Zn and Ge, a coarser mesh of k-points may change the gradient by up to a quarter, or by 0.04 × 10²¹ V/m² where it is small."]}, "run_times": {"this_property": ["r²SCAN single point with electric field gradients (5 atoms, 4,608 k-points): 79 s on 4 vCPUs (Intel Xeon).", "r²SCAN single point with electric field gradients on a coarser k-mesh as a check (5 atoms, 2,048 k-points): 31 s on 4 vCPUs (Intel Xeon).", "r²SCAN single point (5 atoms, 972 k-points): 29 s on 4 vCPUs (Intel Xeon).", "Together these used 9.3 vCPU-minutes."]}}